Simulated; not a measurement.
{"formula": "Bi2MoO6", "space_group": "P2_1/c", "property": "the electronic and static permittivities, Born charges and optical vibrations at Γ", "method": {"name": "the dielectric response, starting from the crystal as relaxed in RPBE", "program": "our DFT code", "run_in": "RPBE", "as_run": ["Our DFT code calculated the response to a field and the vibrations at Γ by perturbation theory in RPBE, for the relaxed crystal."], "by_quantity": ["birefringence: RPBE, of the electrons alone, at long wavelengths; in size", "refractive index: RPBE, of the electrons alone, at long wavelengths"], "in_general": "Perturbation theory gives the electronic permittivity and, except in most magnets, the Born charges. Where it can't take the ground state's functional, another stands in. Harmonic vibrations give the ions' part. Against measurements, r²SCAN's electronic permittivity was typically 5% off (HSE06's 2%), at worst 31% high or 66% low, and the top frequency 3%. Across 120 crystals, r²SCAN's static permittivity was typically 4% off below 20, and 21% above. Our DFT code gives the electrons' response and force constants. A repeat uses VASP. Our own scripts take slopes where runs give only forces or Berry phases, impose symmetry and sum rules, find the modes, and apply Gonze and Lee's formulas."}, "notes": ["Our DFT code calculated the response to a field and the vibrations at Γ by perturbation theory in RPBE, for the relaxed crystal."], "caution": "Some of these results are doubtful; see the notes after them.", "structure": {"cell": {"a": 18.905, "b": 25.197, "c": 6.123, "beta": 81.24}, "sites": [["Bi", "4e", 0.0338, 0.1957, -0.2162], ["Bi", "4e", 0.1113, 0.7026, 0.2607], ["Bi", "4e", 0.1105, 0.5899, 0.6115], ["Bi", "4e", 0.2551, 0.5896, 1.0831], ["Bi", "4e", 0.2122, 0.2076, 0.2735], ["Bi", "4e", 0.2536, 0.6918, 0.6778], ["Bi", "4e", 0.4089, 0.6971, 0.9587], ["Bi", "4e", 0.366, 0.0743, 0.2035], ["Mo", "4e", 0.0506, 0.0962, 0.3272], ["Mo", "4e", 0.2318, 0.046, -0.2118], ["Mo", "4e", 0.3736, 0.1822, -0.2867], ["Mo", "4e", 0.4194, 0.5732, 0.4583], ["O", "4e", 0.0011, 0.1068, 0.6016], ["O", "4e", -0.0077, 0.252, 0.0586], ["O", "4e", -0.0118, 0.1049, 0.1381], ["O", "4e", 0.0825, 0.6761, 0.6132], ["O", "4e", 0.0876, 0.0332, 0.2981], ["O", "4e", 0.1156, 0.1497, 0.2819], ["O", "4e", 0.193, 0.6159, 0.8114], ["O", "4e", 0.1866, 0.7542, 0.3915], ["O", "4e", 0.1814, 0.6299, 0.3262], ["O", "4e", 0.1585, 0.2394, 0.581], ["O", "4e", 0.1892, -0.0179, -0.1601], ["O", "4e", 0.1714, 0.0929, 0.7253], ["O", "4e", 0.2967, 0.6699, 0.9845], ["O", "4e", 0.2674, 0.0684, 0.0328], ["O", "4e", 0.2997, 0.0345, 0.5526], ["O", "4e", 0.2999, 0.2766, 0.3359], ["O", "4e", 0.3726, 0.7616, 0.1912], ["O", "4e", 0.3546, 0.603, 0.31], ["O", "4e", 0.3956, 0.5053, 0.5247], ["O", "4e", 0.3923, 0.1341, 0.9137], ["O", "4e", 0.3493, 0.1505, 0.4741], ["O", "4e", 0.5057, 0.5772, 0.294], ["O", "4e", 0.4181, 0.6089, 0.7053], ["O", "4e", 0.4515, 0.2198, 0.635]], "relaxed_in": "RPBE", "starting_structure": "a measured one from the Crystallography Open Database"}, "values": {"electronic_permittivity": 4.17, "static_permittivity": 23.4, "refractive_index": 2.042, "birefringence": 0.039, "lowest_optical_vibration_at_Γ_in_cm⁻¹": 11, "highest_vibration_at_Γ_without_the_longitudinal_shift_in_cm⁻¹": 937, "highest_vibration_at_Γ_with_the_longitudinal_shift_in_cm⁻¹": 939}, "notes_on_the_results": {"notes": ["Electronic permittivity ε∞, with the ions held: 4.08 along b, and from 4.20 to 4.23 in the plane of a and c, with a mean of 4.17. Well below the gap and above the vibrations, the mean gives a refractive index of 2.042, and the birefringence is 0.039.", "Born charges in e, as means over directions, with their range over an element's sites: Bi +3.47 to +5.69, Mo +4.07 to +4.45, O −2.50 to −1.34.", "Static permittivity, with the ions free and the cell held: 21.0 along b, and from 22.7 to 26.6 in the plane of a and c, with a mean of 23.4. Of the 19.3 that the ions add to the mean, 1.34 comes from the vibration at 26 cm⁻¹ (kinetic energy 77% Bi, 13% O and 10% Mo). The lowest vibration that adds 0.1 or more is at 18 cm⁻¹ (62% Bi, 22% O and 16% Mo), and adds 0.94. The polar vibrations' mean frequency, weighted by what each adds and taken over inverse squares, is 42 cm⁻¹.", "Optical vibrations at Γ, without the longitudinal shift, run from 11 to 937 cm⁻¹, and number 429. The lowest one's kinetic energy is 57% Bi, 22% O and 21% Mo, and the highest one's 86% O and 14% Mo. With the field that a long polar wave brings, the highest frequency in any direction is 939 cm⁻¹.", "The lowest frequency is too near zero to tell whether the crystal would distort, since for such a vibration a real one under 20 cm⁻¹ can't be told from an imaginary one."], "on_the_method": {"caveats": ["The lowest frequency is too near zero to tell whether the crystal would distort, since for such a vibration a real one under 20 cm⁻¹ can't be told from an imaginary one."]}}, "run_times": {"this_calculation": ["Our DFT code, RPBE DFPT Γ-point phonons, permittivity and Born charges with their ground state (144 atoms, 6 k-points, further k-points of its own for the field's response): 2.0 h on 16 vCPUs (AMD EPYC)."]}}